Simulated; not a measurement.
{"formula": "NaWF6", "space_group": "C2/m", "property": "Bader charges", "method": {"name": "r²SCAN+U (U = 3 eV on W), with Bader's analysis of the density", "program": "our DFT code", "known_error": "In our tests on over 100 crystals, our DFT code's and VASP's mean charges of an element differed by 0.01 e in the median, and by about 0.3 e at most, in perchlorates, where our DFT code's match a calculation with all the electrons."}, "notes": ["A Bader charge is not an oxidation state: in a salt it's usually smaller, and in an alloy it also counts how the atoms share the space.", "Our own script averages the atoms' charges, and gives any maximum of the density on a bond between two like atoms of a non-metal or metalloid to those atoms.", "The values leave out spin–orbit coupling.", "The remaining notes are on the crystal's structure and ground state.", "The gap in r²SCAN+U may be too narrow, but a U on Mo or W can also open a gap in a crystal that is really a metal.", "The magnetic orders were compared without spin–orbit coupling, which is strong on W, and can change which is lowest.", "r²SCAN+U can choose the wrong magnetic order, or give one to a crystal that really has none.", "A U can give moments to a compound with one d electron that really has none, as it does the metal SrVO₃, and VO₂, whose ions really pair.", "With a U, an order of the d orbitals can distort a crystal far more than it really does."], "caution": "The crystal's structure or ground state is in some doubt; see the notes after the results.", "values": {"mean_charges_e": {"Na": 0.92, "W": 3.21, "F": -0.69}, "mean_basin_volumes_Å3": {"Na": 8.2, "W": 9.5, "F": 17.1}}, "structure": {"cell": {"a": 9.595, "b": 6, "c": 5.571, "beta": 122.66}, "sites": [["Na", "2a", 0, 0, 0], ["W", "2d", 0, 0.5, 0.5], ["F", "4i", 0.2698, 0, 0.362], ["F", "8j", 0.0479, 0.2701, 0.7679]], "relaxed_in": "r²SCAN+U (U = 3 eV on W)", "starting_structure": "a calculated one, made by putting other elements into a structure from the Materials Project or the Crystallography Open Database and relaxing it with the learned potential PET-OMat"}, "ground_state": {"method": "r²SCAN+U", "program": "our DFT code", "energy_above_hull_meV_per_atom": 0, "magnetic_order": "ferromagnetic", "kind_of_order_is_decided_in_this_method": false}, "notes_on_the_results": {"notes": ["The basins leave out 11% of the cell, where the density is under 0.001 electrons per bohr³.", "The remaining notes are on the crystal's structure and ground state.", "The crystal's relaxation moved far from the starting structure.", "The crystal's relaxation began in space group Fm-3m with 8 atoms in the primitive cell, and didn't keep that symmetry.", "The magnetic order is undecided, since the lowest states are too close to rank with confidence."]}, "run_times": {"this_property": ["Our DFT code, r²SCAN+U single point with Bader charges (8 atoms, 320 k-points, spin-polarised): 12 s on 16 vCPUs (AMD EPYC)."]}}